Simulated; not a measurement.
{"formula": "Ag3AsS3", "space_group": "R3c", "property": "spin–orbit splittings at the band edges", "method": {"name": "r²SCAN with spin–orbit coupling", "program": "dft", "known_error": "In our tests on 11 semiconductors with no atom heavier than tellurium, r²SCAN's split-off energies were typically 5% under the measured ones (in Carrier and Wei, arXiv:cond-mat/0403409), while its gaps are usually too narrow, and its spin splittings have had only one test against measurement (Sakano et al., arXiv:1205.3005)."}, "notes": ["The bands, and so the gap, were made self-consistent with spin–orbit coupling, with no atom moved.", "Coordinates of k are in the reciprocal axes of the conventional cell.", "The remaining notes are on the crystal's structure and ground state.", "r²SCAN puts Cu's and Ag's filled d levels too high, so such a compound's gap is typically 0.6 to 1.1 eV too narrow, and can close."], "caution": "The crystal's structure or ground state is in some doubt; see the notes after the results.", "structure": {"cell": {"a": 10.733, "c": 9.138}, "sites": [["Ag", "18b", -0.0374, 0.3757, 0], ["As", "6a", 0, 0, 0.3829], ["S", "18b", 0.1159, 0.2155, 0.5026]], "relaxed_in": "r²SCAN", "starting_structure": "a calculated one from the Materials Project"}, "values": {"r²SCAN_gap_without_the_coupling_eV": 1.34, "r²SCAN_gap_with_the_coupling_eV": 1.33, "valence_top_at": "Γ", "conduction_bottom_at": "zone-boundary point k = (0.5, 0.5, 0)", "valence_spin_splitting_meV": 0, "valence_spin_splitting_coefficient_α_eV_Å": "under 0.05", "conduction_spin_splitting_meV": 0, "conduction_spin_splitting_coefficient_α_eV_Å": 0.13}, "measured": ["Measured: band gap 2.0 eV (approximate)."], "ground_state": {"method": "r²SCAN", "program": "dft", "energy_above_hull_meV_per_atom": 0, "magnetic_order": "none"}, "notes_on_the_results": {"notes": ["Without the coupling, neither edge is a threefold level that lies clear of the other bands, so no split-off energy is given.", "Spins at the valence edge: the band's two branches lie within 1 meV of each other. Near Γ they have no splitting that is linear in k, or one with a coefficient under 0.05 eV Å.", "Spins at the conduction edge: the band's two branches lie within 1 meV of each other. Near the zone-boundary point k = (0.5, 0.5, 0) they part by 2αk, with a linear coefficient α of 0.13 eV Å along [1 1 0] and next to nothing across it. The spins keep mostly to one axis, roughly along [1 0 3]. Their component along it makes up 95% of their squared length, with each direction of k weighted by its splitting squared. By the same measure, Rashba's pattern makes up 51%. The points that are equivalent to it, or nearly, have other axes, and over them all the share is 89%.", "The remaining notes are on the crystal's structure and ground state.", "The crystal's relaxation moved far from the starting structure."]}, "run_times": {"this_property": ["r²SCAN+SOC single point with band energies (14 atoms, 54 k-points, with a search for the band edges over many further k-points): 48 s on 16 vCPUs (AMD EPYC)."]}}